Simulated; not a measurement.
{"formula": "Tb3SbO7", "space_group": "Cmcm", "property": "lattice thermal conductivity", "of": {"temperature_K": 600}, "method": {"name": "the phonons' Boltzmann equation with three-phonon, four-phonon and isotope scattering, and wave-like tunnelling between branches, on forces from r²SCAN", "program": "Our DFT code, phono3py 4.13 and FourPhonon 1.3, with our own scripts for the force constants", "known_error": "In our tests near 300 K, some in PBEsol, crystals that were too anharmonic for this method or had imaginary modes came out at 0.3 to 4 times the measured value."}, "notes": ["The crystal is taken as perfectly ordered, and any mixing of its elements on one kind of site, as in a solid solution, would usually lower the conductivity, and greatly if their masses differ widely.", "An element's sites are numbered in the order in which the structure lists them.", "Wavevectors q are in the reciprocal axes of the conventional cell. After ≡ comes the shortest equivalent one.", "Our tests of these vibrations against measurement had no crystal with a partly filled 4f shell in the core.", "The values leave out spin–orbit coupling.", "The remaining notes are on the crystal's structure and ground state.", "Tb is calculated as trivalent, with its 4f electrons held in the core, so their moment and levels are left out. Its PAW file is pslibrary's, regenerated with an added f projector that was set by agreement with VASP.", "Tb's filled 4f level can really lie above the anions' bands, and narrow the gap greatly.", "The gap in r²SCAN is usually too narrow, unless a real 4f level lies inside it.", "The ground state's values with spin–orbit coupling are our DFT code's without it, plus the changes that VASP finds in r²SCAN, since our DFT code can't add it with our PAW files that hold 4f electrons in the core."], "caution": "Some of these results are doubtful; see the notes after them.", "structure": {"cell": {"a": 7.447, "b": 10.536, "c": 7.49}, "sites": [["Tb", "4a", 0, 0, 0], ["Tb", "8g", 0.2338, 0.2663, 0.25], ["Sb", "4b", 0, 0.5, 0], ["O", "4c", 0, 0.1365, 0.25], ["O", "4c", 0, 0.4324, 0.25], ["O", "4c", 0, 0.8701, 0.25], ["O", "16h", 0.1955, 0.3759, 0.5299]], "relaxed_in": "r²SCAN", "starting_structure": "a calculated one from the Materials Project"}, "values": {"conductivity_W_per_m_K": null}, "ground_state": {"method": "r²SCAN", "program": "our DFT code", "energy_above_hull_meV_per_atom": 0, "magnetic_order_without_4f_moments": "none"}, "notes_on_the_results": {"notes": ["The conductivity isn't settled, since at 600 K the calculated widths of its phonons are on average 19.3% of their frequencies, counting none as over 100%, and we trust this perturbation theory only up to 8%. Without four-phonon scattering, whose calculated rates are unsure once they are so high, the mean width would be 12.0%. The fitted force constants give no imaginary phonon.", "The solution itself came to 1.13 W/(m K), as a mean over directions. That and the figures below may be far off, and count as no values. In our tests, crystals that were too anharmonic mostly came out at 0.4 to 0.9 times their measured conductivities, but CuI at 4 times. The force constants were fitted to the forces in 64 randomly displaced supercells, with Born charges found by perturbation theory in our DFT code with r²SCAN.", "By direction, the solution came to 0.93 W/(m K) along a, 0.94 along b and 1.53 along c.", "The heat capacity is 2.89 MJ/(m³ K). In displacements as large as classical thermal motion's, the cubic forces are 19% of the harmonic ones. The strongest bonds set that figure, which says little of a loosely held atom. Over all the modes, most of which carry little heat, the phonons' widths are on average 19.3% of their frequencies, and would be 12.0% without four-phonon scattering. Four-phonon collisions make 24% of the scattering of those that carry the heat.", "Half of the heat is carried by phonons below 150 cm⁻¹, and nine tenths below 632, in a spectrum that reaches 786. Half is carried by free paths of over 0.63 nm, in modes that hold 3.3% of the heat capacity. Half is carried by phonons that are faster than 2.5 km/s, and half by those that live longer than 0.32 ps. These medians follow whichever modes still carry the heat, so more scattering can raise them.", "By frequency, in steps of 100 cm⁻¹ from zero, the shares of the heat are 41, 18, 10, 9, 6, 4 and 9%, with 3% above 700. By branch, counted from the lowest at each wavevector, the first 6 carry 1, 2, 7, 2, 28 and 1%, and the other 60 together 60%.", "These are the 8 modes with the largest shares of the heat on this mesh of 250 wavevectors, each with its number of equivalent wavevectors, its frequency, speed and lifetime, and their joint share: branch 5 at q = (0, 0, 1/5), ×2, 55 cm⁻¹, 5.8 km/s, 9.8 ps, 16.9%; branch 5 at q = (0, 1/5, 1/5), ×4, 67 cm⁻¹, 5.7 km/s, 3.2 ps, 8.2%; branch 3 at q = (0, 2/5, 1/5), ×4, 50 cm⁻¹, 2.9 km/s, 2.2 ps, 1.1%; branch 3 at q = (0, 1/5, 2/5), ×4, 62 cm⁻¹, 2.9 km/s, 1.7 ps, 0.8%; branch 5 at q = (0, 2/5, 0), ×2, 75 cm⁻¹, 5.4 km/s, 1.00 ps, 0.8%; branch 8 at q = (0, 0, 2/5), ×2, 103 cm⁻¹, 4.5 km/s, 1.3 ps, 0.8%; branch 3 at q = (0, 2/5, 0), ×2, 45 cm⁻¹, 3.3 km/s, 2.2 ps, 0.7%; branch 3 at q = (1/5, 2/5, 1/5), ×8, 57 cm⁻¹, 2.7 km/s, 0.76 ps, 0.7%. The modes nearest Γ also stand for the longer waves that the mesh misses, so their shares, and those of the lowest frequencies, depend on the mesh. The four-phonon rates are sampled at random, so the lifetime and share of a mode that is scattered mostly that way can be far off.", "It would be 55% higher without four-phonon scattering, the same with one isotope of each element, and the same by relaxation times. The rise without four-phonon scattering is more than those collisions' share suggests, partly since it rests on modes with little other scattering, which are sampled coarsely. Tunnelling between modes gives 59% of it, or 0.67 W/(m K), which is left out of the shares of the heat above. Our own correction for the longest sound waves, which phono3py's mesh samples poorly, gives 5% of the conductivity. In grains of 100 nm, whose walls scatter every phonon, it is 1.08 W/(m K), or 96% as much. That includes 0.67 W/(m K) of tunnelling, which was calculated again with the walls' scattering added to the modes' widths. Of the heat in those grains, tunnelling aside, half is carried below 176 cm⁻¹ and nine tenths below 639, and the lowest three branches carry 10%. With tunnelling, the conductivity within such a grain is 0.93 W/(m K) along a, 0.93 along b and 1.40 along c. Tunnelling isn't calculated again for the mean values without four-phonon scattering and with one isotope of each element, but is held at 0.67 W/(m K).", "By the fitted force constants, the lowest optical mode at Γ is 31 cm⁻¹, moving the atoms mostly along a, with 95% of its kinetic energy on Tb (87% on Tb1); and the lowest mode of the waves that double the cell, at the zone-boundary point q = (1, 0, 0) ≡ (0, 1, 0), is 25 cm⁻¹, moving the atoms mostly along a, with 94% of its kinetic energy on Tb (90% on Tb1). Under 40 cm⁻¹ the fit can be off by tens of cm⁻¹, and can hide a weak instability. A mode can be low because its atoms are heavy, so these shares needn't show which atom is held most loosely.", "At 600 K its phonons are strongly damped. Heat then also shifts their frequencies, which is left out, and can change the value by a third or more. The 4f levels of Tb, which scatter phonons and hold heat in a real crystal, are left out.", "A separate calculation of its harmonic spectrum, by frozen waves, found no imaginary mode at its own wavevectors.", "The remaining notes are on the crystal's structure and ground state.", "Learned potentials relaxed some other structures of this formula and put them higher, and DFT didn't calculate them, so one may still be lower."]}, "run_times": {"this_property": ["Drawing of randomly displaced supercells: 2 s on 4 vCPUs (AMD EPYC).", "Our DFT code, r²SCAN single point, 58 runs: from 10 s (110 atoms, 4 k-points) to 35 s (110 atoms, 2×2×2 k-mesh) on 16 vCPUs (AMD EPYC), summing to 16 min.", "Our DFT code, r²SCAN single point, 10 runs (66 atoms, 4 k-points): 19 to 26 s each on 4 vCPUs (AMD EPYC), summing to 4.0 min.", "Our DFT code, r²SCAN DFPT permittivity and Born charges with their ground state (22 atoms, 36 k-points, 144-point k-mesh for the field's response in a reduced basis): 2.8 min on 16 vCPUs (AMD EPYC).", "phono3py and FourPhonon, phonon Boltzmann transport with three-phonon scattering and randomly sampled four-phonon processes, after a fit of force constants to given forces (22 atoms, 250 three-phonon q-points): 4.7 min on 16 vCPUs (Intel Xeon).", "Together these used 6.6 vCPU-hours."]}}